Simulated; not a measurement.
{"step": "CCH2NH2* → CCHNH2* + H*", "face": "CoSi₂(110)", "about": "Part of a network of reactions for the thermal atomic layer deposition of CoSi2 on itself. The slab was cut from the crystal at rev-vdW-DF2's lattice (a = 5.349 Å), and is 7.6 Å thick, with its lowest 60% of atoms held and Co and Si outermost. In rev-vdW-DF2 its surface energy is 16% above that of the lowest face that was tried, (111), at chemical potentials midway between those of the film's equilibria with its two neighbouring solids. In rev-vdW-DF2's tests of this slab with Cl, CO and an adatom, a finer k-mesh than the energies' moved an energy of adsorption by up to 0.03 eV (1.8%), a wider cell (where the site was the same) by 0.02 eV (1.3%), and more held layers by 0.03 eV (1.8%), where the percentages are of those energies' mean size.", "method": "Plane-wave PAW DFT in our DFT code. rev-vdW-DF2 made the structures and vibrations, from starts that learned potentials proposed, and r²SCAN+rVV10, optB88-vdW and RPBE are single points on those structures. optB88-vdW is close kin to rev-vdW-DF2, so their agreement shows little, and RPBE has no dispersion, so it binds large fragments too weakly. A star marks what is adsorbed. Each fragment is alone in its cell on a clean face, where a film that grows is crowded and rough. Energies are electronic, with no zero-point energy unless they say so. The slab is Co30Si60, with its lowest 54 atoms held, in a cell of 1.21 nm² by 25 Å, with a dipole correction. Its k-mesh is 2×2 shifted for structures and 3×3 shifted for energies, which are extrapolated from a Gaussian smearing of 0.2 eV. Each energy had a search for lower electronic states. rev-vdW-DF2's also tested for a magnet, and the other methods have spin only where it found one. Wavenumbers are with the slab held still, so by the reduced mass the stretch of a bond to one of its atoms is too low, by up to about half where that atom is much the lighter. Reactants and products are each at their lowest found, and apart, from runs that aren't among those timed here. Atoms count as bonded within 1.22 times the sum of their covalent radii plus 0.1 Å, and hollows of different stacking aren't told apart.", "search": "The learned potential PET-MAD began 18 scans and 40 guesses with the bonds half made, and refined the lowest, which it also tried at 24 other places. Another learned potential climbed from 32 copies of the lowest tops. DFT tried 3 of the lowest paths, and a lower one may exist. Moves between sites and conformers are taken to be faster than the step. One calculator jumped between all these structures, which is the likely cause of any warning on its trajectory's energy.", "known_errors": ["Against 15 barriers of small molecules on Ru, Rh, Ir and NiAl, derived from measurements (three are those of functionals that match molecular beams, one of them RPBE), the mean absolute error was 0.41 eV (46% of the mean size) in rev-vdW-DF2, 0.50 (55%) in r²SCAN+rVV10, 0.35 (39%) in optB88-vdW and 0.16 (18%) in RPBE. On average rev-vdW-DF2 put the 7 from the gas 0.56 eV (77%) too low, the 5 splittings on the surface 0.29 eV (31%) too low and the 3 recombinations 0.28 eV (22%) too high. In rev-vdW-DF2, 29 differences between them of over 0.2 eV (0.87 on average) were 58% off, and 86% had the right sign. So rev-vdW-DF2 missed our pass mark (0.2 eV and 25%, with differences under 50% off and 85% right in sign). RPBE met it. Trends between faces are barely tested. No measured case had a halogen, a precursor or a large ligand, or was on Mo or a silicide.", "A random 162 steps were searched again on PET-MAD alone, about three times as hard and from another seed. In rev-vdW-DF2 its top was over 0.1 eV lower (about 14% of a typical barrier) in 24, and that much higher in 11. Only 10 of the lower ones were converged saddles that lead to the products, and those were at most 0.5 eV lower.", "As a test of the program alone, VASP made r²SCAN+rVV10 single points on the same structures for 1099 steps of smaller fragments without spin. Its barriers differed from our DFT code's by a mean 0.004 eV (0.6% of their mean size), and by at most 0.03."], "outcome": "The top is a saddle that was converged on DFT's forces, with a negative curvature along its mode. DFT relaxations from its two sides gave the structures before and after it. Those could stop at 0.05 eV/Å, so either may be a shelf and no true minimum.", "top_above_the_reactants_eV": {"rev-vdW-DF2": 0.93, "r²SCAN+rVV10": 0.97, "optB88-vdW": 0.97, "RPBE": 0.9, "range": "0.07 eV, 7% of their mean size (0.04 eV without RPBE)"}, "reaction_energy_eV": {"rev-vdW-DF2": 0.19, "r²SCAN+rVV10": 0.29, "optB88-vdW": 0.11, "RPBE": 0.08, "range": "0.21 eV, 125% of their mean size (0.18 eV without RPBE)", "signs": "agree"}, "rates": {"about": "By transition-state theory, at kT/h over the highest in free energy of the top and the two sides, with no tunnelling, diffusion or count of equivalent paths. Where two fragments meet, a constant is per site, and is to be multiplied by both coverages. The adsorbate's atoms vibrate harmonically on a rigid slab, with imaginary modes and those under 50 cm⁻¹ raised to that, which understates the entropy of what is loosely bound.", "°C": [200, 300, 400], "forward": {"rev-vdW-DF2_zero_point_change_to_the_top_eV": -0.18, "rev-vdW-DF2_prefactor_over_the_top_at_300_°C_per_s": "1.8e+13", "log10_rate_constant_per_s": {"rev-vdW-DF2": [5.1, 6.6, 7.7], "r²SCAN+rVV10": [4.7, 6.3, 7.4], "optB88-vdW": [4.6, 6.2, 7.4], "RPBE": [5.4, 6.9, 7.9], "range": [0.8, 0.7, 0.5], "range_without_RPBE": [0.5, 0.4, 0.3]}}, "backward": {"rev-vdW-DF2_zero_point_change_to_the_top_eV": -0.02, "rev-vdW-DF2_prefactor_over_the_top_at_300_°C_per_s": "1.6e+12", "log10_rate_constant_per_s": {"rev-vdW-DF2": [4.6, 5.9, 6.9], "r²SCAN+rVV10": [5.2, 6.4, 7.3], "optB88-vdW": [3.3, 4.8, 5.9], "RPBE": [3.7, 5.2, 6.2], "range": [1.9, 1.6, 1.4], "range_without_RPBE": [1.9, 1.6, 1.4]}}}, "in_rev-vdW-DF2": {"apart": {"CCH2NH2*": "C to 2 Co and 2 Si; N to 1 Co", "CCHNH2*": "C to 2 Si", "H*": "H to 1 Co and 1 Si"}, "along_the_path": {"before": {"eV_against_the_top_on_the_structures_mesh": -0.93, "parting_C2–H4_Å": 1.1, "bonded": "C to 2 Co and 2 Si; N to 1 Co"}, "top": {"eV_against_the_top_on_the_structures_mesh": 0.0, "parting_C2–H4_Å": 1.64, "bonded": "C to 2 Co and 2 Si; C to 1 Co; H to 1 Co"}, "after": {"eV_against_the_top_on_the_structures_mesh": -0.41, "parting_C2–H4_Å": 2.95, "bonded": "C to 2 Co and 2 Si; H to 1 Co and 1 Si"}}, "at_the_top": {"bonds_to_the_slab_Å": {"C1–Si(s)": [1.89, 1.89], "C1–Co(s)": [2.01, 2.07], "C2–Co(s)": [2.33], "H4–Co(s)": [1.56]}, "own_bonds_Å": {"C1–C2": 1.46, "C2–H3": 1.1, "C2–N5": 1.38, "N5–H6": 1.02, "N5–H7": 1.02}, "bader_charge_e": -1.42, "bader_charges_e": {"C1": -1.54, "C2": 0.45, "H3": 0.07, "H4": -0.12, "N5": -1.06, "H6": 0.39, "H7": 0.39}, "work_function_eV": {"clean": 5.09, "with_it": 4.34}, "d_band_centre_of_the_bonded_atoms_when_clean_eV": -1.17, "largest_move_of_a_slab_atom_Å": 0.29, "wavenumbers_cm-1": "700i 89 115 278 297 414 443 518 578 631 678 1029 1058 1178 1260 1397 1592 1752 3030 3387 3524", "structure_Å": "C1 0.00 0.00 0.97; C2 -0.23 0.73 2.21; H3 0.66 1.11 2.72; H4 -0.47 2.23 1.61; N5 -1.26 0.40 3.05; H6 -1.43 1.04 3.83; H7 -2.11 0.04 2.62; Co(s) -0.60 1.74 0.14; Co(s) 0.62 -1.76 0.06; Si(s) 1.57 0.43 0.00; Si(s) -1.48 -0.63 -0.02"}}, "run_times": ["a search for a fragment's poses with the learned potential PET-MAD (97 atoms): 1,126 s on 16 vCPUs (Intel Xeon).", "a search for a step's saddles with the learned potential PET-MAD (97 atoms): 2,216 s on 16 vCPUs (Intel Xeon).", "rev-vdW-DF2 search for a saddle and its ends in our DFT code, with the learned potential PET-MAD choosing the steps (97 atoms): 1,194 s on 16 vCPUs (Intel Xeon).", "rev-vdW-DF2 relaxation of a slab in our DFT code (90 atoms): 25 s on 16 vCPUs (AMD EPYC).", "rev-vdW-DF2 single point on a slab in our DFT code, with a search for lower electronic states, 3 runs (90 to 97 atoms): 59 to 756 s each on 16 vCPUs (AMD EPYC, Intel Xeon).", "r²SCAN+rVV10 single point on a slab in our DFT code, with a search for lower electronic states, 2 runs (90 to 97 atoms): 132 to 316 s each on 16 vCPUs (AMD EPYC, Intel Xeon).", "optB88-vdW single point on a slab in our DFT code, with a search for lower electronic states, 2 runs (90 to 97 atoms): 144 to 154 s each on 16 vCPUs (Intel Xeon).", "RPBE single point on a slab in our DFT code, with a search for lower electronic states, 2 runs (90 to 97 atoms): 38 to 51 s each on 16 vCPUs (AMD EPYC, Intel Xeon).", "searches for saddles and their ends with a learned potential, and not DFT (97 atoms): 16 s on one shared H100.", "rev-vdW-DF2 force constants of an adsorbate by finite differences in our DFT code, 2 runs (97 atoms): 323 to 942 s each on 16 vCPUs (Intel Xeon)."]}